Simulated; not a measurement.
{"formula": "Pr2NiO4", "space_group": "Cmce", "property": "effective masses", "method": {"name": "r²SCAN+U without spin–orbit coupling or phonons, as the bare bands' conductivity masses, averaged over each edge's carriers at 300 K", "program": "Our DFT code and BoltzTraP2 26.3.1", "known_error": "We have no test on magnets, whose masses depend strongly on the functional and the U."}, "notes": ["A carrier's mass is the harmonic mean over directions.", "The distance to the next band is the least at one k-point, among the states within 0.1 eV of the edge.", "Real 4f levels, which are left out, can lie within the gap, and then take the place of a band edge.", "The moments are held in their order, which a real crystal may have lost at 300 K. Another order, even of nearly the same energy, can halve or double a heavy mass.", "Values are capped at 50 mₑ. A heavier mass is only rough, and the interpolation's noise can make it far too light.", "These masses can depend strongly on the U, and with the same U two codes differed by a quarter in one of our tests. Real carriers in such a crystal may hop as small polarons, which are left out.", "Coordinates of k are in the reciprocal axes of the conventional cell.", "The remaining notes are on the crystal's structure and ground state.", "Pr is calculated as trivalent, with its 4f electrons held in the core, so their moment and levels are left out. Its PAW file is pslibrary's, regenerated with an added f projector that was set by agreement with VASP.", "Pr's filled 4f level can really lie above the anions' bands, and narrow the gap greatly.", "In our tests on oxides of divalent Mn or Ni, the gap in r²SCAN with a U was mostly too narrow, by up to 1.8 eV.", "r²SCAN+U can choose the wrong magnetic order, or give one to a crystal that really has none."], "structure": {"cell": {"a": 5.401, "b": 12.328, "c": 5.614}, "sites": [["Pr", "8f", 0, 0.1362, 0.4849], ["Ni", "4a", 0, 0, 0], ["O", "8e", 0.25, 0.4849, 0.25], ["O", "8f", 0, 0.1775, 0.0576]], "relaxed_in": "r²SCAN+U (U = 2.4 eV on Ni)", "starting_structure": "a measured one from the Crystallography Open Database"}, "values": {"electron_mass_mₑ": 0.87, "electron_masses_by_direction_mₑ": {"along c": 0.57, "along a": 0.76, "along b": 2.7}, "electron_density_of_states_mass_mₑ": 1.2, "effective_density_of_conduction_states_at_300_K_per_cm3": 3.5e+19, "conduction_bottom_at": "zone-boundary point k = (0, 1, 0)", "distance_to_the_next_conduction_band_of_its_spin_eV": 0.35, "hole_mass_mₑ": 1.1, "hole_masses_by_direction_mₑ": {"along a": 0.57, "along c": 0.91, "along b": "over 50"}, "hole_density_of_states_mass_mₑ": 2.5, "effective_density_of_valence_states_at_300_K_per_cm3": 9.8e+19, "valence_top_at": "zone-boundary point k = (0, 0, 0.5)", "distance_to_the_next_valence_band_of_its_spin_eV": 0.77}, "ground_state": {"method": "r²SCAN+U", "program": "our DFT code", "energy_above_hull_meV_per_atom": 11, "magnetic_order_without_4f_moments": "antiferromagnetic"}, "notes_on_the_results": {"notes": ["Holes, whose edge lies at the zone-boundary point k = (0, 0, 0.5): 0.57 mₑ along a, 0.91 along c and 300 along b, with a harmonic mean of 1.05. Their density-of-states mass, with all bands and valleys, is 2.47 mₑ. At the edge's own wavevector, the next band of its spin lies 1.11 eV lower. Among the states within 0.1 eV of the edge, that vertical distance falls to about 0.77 eV."]}, "run_times": {"this_property": ["Our DFT code, r²SCAN+U single point with band energies, 5 runs (14 atoms, 200 k-points, spin-polarised): from 34 s (bands at 255 k-points) to 59 s (bands at 298 k-points) on 16 vCPUs (AMD EPYC), summing to 3.4 min.", "BoltzTraP2, band interpolation and Boltzmann transport (14 atoms, 6 bands, 599 irreducible k-points): 5 s on 4 vCPUs (AMD EPYC).", "Together these used 55 vCPU-minutes."]}}